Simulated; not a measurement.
{"formula": "Cr7TiO12", "space_group": "P1", "property": "band gap and magnetic moments under pressure", "method": {"name": "r²SCAN+U (U = 1 eV on Cr and 1.4 eV on Ti), from cells of slightly less and more volume with the shape and atoms relaxed, at 0 K", "program": "dft", "known_error": "In our tests of r²SCAN on nine mostly stiff crystals without moments, the gap's dE/d ln V was on average 1.0 eV from the measured one and its dE/dP 7 meV per GPa, though a soft crystal's error per GPa can be many times that, and those tests say nothing of a magnet's slopes."}, "notes": ["The remaining notes are on the crystal's structure and ground state.", "In our tests on oxides, the gap in r²SCAN with a U missed measured ones by 0.5 eV on average, and was about as often too wide as too narrow.", "r²SCAN+U can choose the wrong magnetic order, or give one to a crystal that really has none."], "caution": "Some of these results are doubtful; see the notes after them.", "values": {"gap_slope_with_pressure_meV_per_GPa": -0.9, "gap_slope_with_log_volume_eV": 0.21, "least_direct_gap_slope_with_log_volume_eV": null, "log_moment_slope_with_log_volume": 0.31, "hydrostatic_bulk_modulus_GPa": 228}, "structure": {"cell": {"a": 4.989, "b": 5.392, "c": 7.365, "alpha": 96.07, "beta": 90.32, "gamma": 89.75}, "sites": [["Cr", "1a", 0, 0, 0], ["Cr", "1a", -0.0031, 0.0021, 0.5013], ["Cr", "1a", -0.0023, 0.3894, 0.8035], ["Cr", "1a", 0.4969, 0.8925, 0.3081], ["Cr", "1a", 0.4992, 0.8928, 0.8061], ["Cr", "1a", 0.4969, 0.5022, 0.5052], ["Cr", "1a", 0.4992, 0.5024, 0.9975], ["Ti", "1a", -0.0061, 0.3968, 0.2977], ["O", "1a", 0.1597, 0.3455, 0.0487], ["O", "1a", 0.1511, 0.0426, 0.7494], ["O", "1a", 0.1974, 0.7013, 0.4055], ["O", "1a", 0.3021, 0.1981, 0.4046], ["O", "1a", 0.3452, 0.5451, 0.7507], ["O", "1a", 0.3472, 0.8487, 0.0558], ["O", "1a", 0.652, 0.8481, 0.5572], ["O", "1a", 0.6459, 0.543, 0.2518], ["O", "1a", 0.6945, 0.1965, 0.9031], ["O", "1a", 0.8049, 0.6957, 0.903], ["O", "1a", 0.8412, 0.3464, 0.5589], ["O", "1a", 0.8473, 0.0327, 0.2482]], "relaxed_in": "r²SCAN+U (U = 1 eV on Cr and 1.4 eV on Ti)", "starting_structure": "a calculated one from the Materials Project"}, "ground_state": {"method": "r²SCAN+U", "program": "dft", "energy_above_hull_meV_per_atom": 11, "band_gap_eV": 1.06, "magnetic_order": "ferrimagnetic"}, "notes_on_the_results": {"notes": ["With 2% less and more volume (steps of 0.02 in ln V), and the shape and atoms relaxed, in the same magnetic order, the pressure changes by +4.76 and −4.36 GPa, which is a bulk modulus of 228 GPa. Each 1% of volume changes a by 0.32%, b by 0.34% and c by 0.34%, and the angles too.", "The r²SCAN+U gap changes by −7 meV when squeezed and by +1 meV when stretched, so dE/d ln V is 0.21 eV and dE/dP is −0.9 meV per GPa. The two sides differ, so that slope is rough.", "The least direct gap is given no slope, since the cell folds the bands of a smaller one.", "The integral of the spin density's size, which is 1.10 μB per atom, changes by −0.63% when squeezed and by +0.62% when stretched, so d ln m/d ln V is 0.31. The net moment doesn't change.", "A slope of under 1 eV in the volume is within the method's error, so even its sign is unsure.", "The remaining notes are on the crystal's structure and ground state.", "The lowest calculated mixture of competing phases rests on the fitted energy of Cr, with which that metal's compounds are usually off by 0.1 eV for each of its atoms, and seldom by over 0.3. Alloys and other metal-rich compounds of Cr are left out in r²SCAN+U, and one of them might lower the mixture."]}, "run_times": {"this_property": ["r²SCAN+U relaxation in a fixed cell, 9 runs (20 atoms, 200 k-points, spin-polarised): from 90 s (3 steps) to 10 min (5 steps) on 16 vCPUs, summing to 43 min.", "r²SCAN+U single point with band energies, 3 runs (20 atoms, 200 k-points, spin-polarised): from 2.1 min (bands at 99 k-points) to 3.3 min (bands at 77 k-points) on 16 vCPUs (Intel Xeon), summing to 8.3 min.", "Together these used 14 vCPU-hours."]}}